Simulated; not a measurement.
{"formula": "K3NaNp3Se8", "space_group": "R-3m", "property": "orbital make-up of the electronic states", "method": {"name": "r²SCAN+rVV10, with Löwdin's projections of the states", "program": "our DFT code", "known_error": "In our tests on 61 crystals, our DFT code and VASP agreed within 0.05 eV on a centre and 1 point on a share nine times in ten, but another choice of orbitals often changes a share by 10 to 60% of itself, and typically moves a centre by 0.1 eV, or by 0.3 for an early metal's d and 0.7 for a metal's p."}, "notes": ["Our DFT code projects the states on free atoms' orbitals, made orthogonal by Löwdin's method, and our own script averages over energy, so counts and shares are approximate.", "A shell's centre is the mean energy of the middle 80% of its filled states, over all its element's atoms, and its marks are the means around their 10% and 90% points. Its count includes its share of the bonds, so a formally empty shell has one too.", "Energies are from the valence-band top, and states are counted down to −12 eV, or −17 for K 3p, Np 6d and Se 4p. A shell may have gaps between its marks, so its centre is a mean and needn't be a level. Weight in a distant band can pull a mark far out, and the centre too.", "In reality the 5f states of Np are much changed by spin–orbit coupling and by correlation, which are left out, so their figures are only a rough guide.", "The shares of the highest filled and the lowest empty state are means over any states that are degenerate with them. Those within 0.3 eV can differ, since a flatter band nearby can outweigh that state.", "The rest of the states lies in shells that aren't named, such as most elements' outer s, or in no orbital, as between the atoms. Most metals' empty p shells aren't projected on, so their neighbours' counts and shares take in part of that weight.", "The d shell of Np is wide enough to take in part of the neighbours' states, so its weight in the filled states can be too high.", "These states are calculated without spin–orbit coupling, which would split Se 4p.", "The remaining notes are on the crystal's structure and ground state.", "A partly filled 5f shell has several states in r²SCAN, and a calculation can end in one that is up to 0.1 eV per atom above the lowest, with another gap and another ranking of the magnetic orders.", "The ground state's moments on neptunium are the spins alone, without the orbital moments that spin–orbit coupling brings. The real moments on neptunium, and their order, may be quite different, or they may vanish.", "r²SCAN puts the filled 5f levels of neptunium too high and the empty ones too low, so the real gap may be much wider than r²SCAN's.", "r²SCAN+rVV10 can choose the wrong magnetic order, or give one to a crystal that really has none."], "caution": "The crystal's structure or ground state is in some doubt; see the notes after the results.", "values": {"filled_shells": {"K 3p": {"electrons_per_atom": 6.0, "centre_eV": -13.59, "lower_mark_eV": -13.7, "upper_mark_eV": -13.4}, "Np 6d": {"electrons_per_atom": 2.3, "centre_eV": null, "lower_mark_eV": null, "upper_mark_eV": -1.4}, "Np 5f": {"electrons_per_atom": 3.9, "centre_eV": -0.92, "lower_mark_eV": -1.8, "upper_mark_eV": -0.3}, "Se 4p": {"electrons_per_atom": 4.6, "centre_eV": -1.81, "lower_mark_eV": -3.0, "upper_mark_eV": -0.6}}, "shares_within_0.3_eV_of_the_valence_band_top_percent": {"Se 4p": 60, "Np 5f": 37, "Np 6d": 1, "the rest": 2}, "shares_within_0.3_eV_of_the_conduction_band_bottom_percent": {"Np 5f": 82, "Se 4p": 13, "Np 6d": 3, "the rest": 2}, "shares_of_the_highest_filled_state_percent": {"Se 4p": 70, "Np 5f": 29, "the rest": 1}, "shares_of_the_lowest_empty_state_percent": {"Np 5f": 88, "Np 6d": 6, "Se 4p": 5, "the rest": 2}, "other_spins_edge_below_the_valence_band_top_eV": 0.17, "other_spins_edge_above_the_conduction_band_bottom_eV": 0.0, "top_and_bottom_have_opposite_spins": true}, "structure": {"cell": {"a": 8.398, "c": 22.497}, "sites": [["K", "9d", 0.5, 0, 0.5], ["Na", "3a", 0, 0, 0], ["Np", "9e", 0.5, 0, 0], ["Se", "6c", 0, 0, 0.2624], ["Se", "18h", 0.1565, 0.8435, 0.5986]], "relaxed_in": "r²SCAN+rVV10", "starting_structure": "a calculated one from the Alexandria database"}, "ground_state": {"method": "r²SCAN+rVV10", "program": "our DFT code", "energy_above_hull_meV_per_atom": 53, "magnetic_order": "ferrimagnetic"}, "notes_on_the_results": {"notes": ["Part of Np 6d lies far down, among the s bands, which pull its lower mark down to −11.9 eV, and can pull its centre too, which comes out at −3.55 eV, so neither is given as a value.", "The highest energy at which K 3p holds most of the states is −13.46 eV, and the next band begins 0.65 eV above that.", "The remaining notes are on the crystal's structure and ground state.", "In its magnetic order, a distortion strains the crystal by up to 0.2%, which is averaged out in the structure that is given."]}, "run_times": {"this_property": ["Our DFT code, r²SCAN+rVV10 single point with density of states (15 atoms, 5×5×5 k-mesh, 8×8×8 k-mesh for the density of states, spin-polarised): 6.5 min on 16 vCPUs (AMD EPYC)."]}}